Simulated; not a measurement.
{"formula": "HgCd3Cl8", "space_group": "R-3m", "property": "point defect", "of": {"defect": "Li on Hg's site"}, "method": {"name": "r²SCAN+rVV10 supercell at one k-point, searched from several starting structures in PBEsol, corrected for its size, and set against HSE06's band edges", "program": "VASP 6.6.1, with our DFT code for the band edges and the permittivity, and pydefect 0.10.1 for the correction", "known_error": "Twenty-four acceptors' levels were 0.26 eV from measured ones on average, and mostly too deep, and localised holes were up to 0.8 eV too deep; formation energies were 0.5 eV off for Schottky and Frenkel pairs, nearly all in halides, and a like calculation of neutral oxygen vacancies was 0.8 eV off."}, "notes": ["Charges from +1 to −1 were calculated, in a supercell of 48 atoms whose images lie 10.6 Å apart. There, at one mean-value k-point, away from Γ, VASP relaxed nine defect structures with PBEsol, and then, with r²SCAN+rVV10, the best at each charge that the defect held. A relaxation stops, often at its first step in the second functional, once it is predicted to gain under 4 meV more in the first or 8 meV in the second, and that gain is counted. One that runs out of steps may have up to 50 meV left. The size correction (after Kumagai and Oba) uses a static permittivity of 4.0 to 8.5 by axis.", "The remaining notes are on the crystal's structure and ground state.", "The gap of a halide in r²SCAN+rVV10 is typically 25 to 35% too narrow, by our tests."], "caution": "Some of these results are doubtful; see the notes after them.", "values": {"host_band_gap_eV": 3.78, "stable_charges": [0, -1], "further_charges_may_be_stable": true, "transition_levels": [{"charges": "0/-1", "above_valence_band_eV": 1.2, "below_conduction_band_eV": 2.58, "kind": "hole localised at the defect"}], "formation_energy_with_fermi_level_at_valence_band_top_eV": {"+1": 1.85, "0": 1.3, "-1": 2.5}, "formation_energy_with_fermi_level_in_mid_gap_eV": 0.61, "growth_for_these_energies": {"chemical_potentials_from_elements_at_0_K_eV": {"Li": -3.19, "Hg": -0.42}, "in_equilibrium_with": ["the phases into which the crystal would decompose, in its place", "solid HgCl₂ from the Materials Project", "solid HgCl from the Materials Project", "solid LiCl from the Materials Project"]}, "unpaired_electrons": {"0": 1, "-1": 0}, "capture_of_a_carrier": {"charge_before": 0, "captures": "electron", "zero_phonon_line_eV": 2.58, "relaxation_energy_eV": 1.54, "mean_phonon_energy_meV": 26, "huang_rhys_factor": 59.3, "classical_barrier_to_nonradiative_capture_eV": 0.18, "emission_peak_if_radiative_eV": 1.04, "emission_width_at_300_K_eV": 0.69}}, "structure": {"cell": {"a": 7.7, "c": 17.432}, "sites": [["Hg", "3a", 0, 0, 0], ["Cd", "9e", 0.5, 0, 0], ["Cl", "6c", 0, 0, 0.2511], ["Cl", "18h", 0.1641, 0.8359, 0.5838]], "relaxed_in": "r²SCAN+rVV10", "starting_structure": "a calculated one from the Alexandria database"}, "ground_state": {"method": "r²SCAN+rVV10", "program": "our DFT code", "energy_above_hull_meV_per_atom": 8, "magnetic_order": "none"}, "notes_on_the_results": {"notes": ["Aligned by the mean electrostatic potential, HSE06's valence-band top lies 0.55 eV below r²SCAN+rVV10's, and its conduction-band bottom 0.35 eV above r²SCAN+rVV10's, whose gap is 2.88 eV with the supercell's settings. These values leave out spin–orbit coupling, which narrows the ground state's gap by 0.04 eV. Unless it is said below, a deep level stays put while those edges move, so its depth changes by that edge's shift.", "At the level (0/−1) the hole is localised on a pair of Cl that were 3.61 Å apart. Its energy is taken from the orbital that it empties, in the distorted cell with that orbital filled, since r²SCAN would spread it out, and moves with the valence-band top from r²SCAN to HSE06. It isn't known whether the defect can turn positive, since no starting structure put a second hole into the first one's distortion.", "At a charge of −1, it has 6 Cl at 2.63 Å, where Hg had 6 Cl at 2.68 Å. At a charge of 0 the defect has the localised hole. It is shared by two Cl, which close from 3.61 to 2.79 Å and hold 48% of its orbital each.", "At a charge of +1 it or the atoms near it can rearrange, but the best such structure that was found misses being stable by 0.55 eV where it comes nearest: it has 6 Cl at 2.30 to 2.67 Å, where Hg had 6 Cl at 2.68 Å, and lies 0.7 Å off the site, and 2 Cl atoms have moved 0.9 Å towards the defect's site, and two Cl have formed a bond of 2.02 Å.", "By these energies the crystal can't form from Cl₂ at 1000 K and 1 bar (−1.20 eV for Cl), so, of the growths that its competing phases allow, the one that needs the least of that gas is taken, whether or not it is the best. These energies put the crystal 8 meV per atom above its competing phases of other formulas, which is within the functional's error, so it is taken as level with them, which narrows the chemical potentials' range or fixes them.", "At a charge of 0 the defect can capture an electron from the conduction-band bottom, which frees 2.58 eV. The atoms then move, by 7.0 amu^½ Å in mass-weighted distance, and give 1.54 eV to phonons, so the emission peaks at 1.04 eV. Of that relaxation, 0.28 eV is the correction for the cell's size, mostly for the ions' polarisation beyond it. The motion and its forces are only those within the cell. By the forces that set off that motion, the phonons' mean energy is 26 meV, and so the Huang–Rhys factor is 59. That makes the band 0.47 eV wide at half its height in the cold, and 0.69 eV at 300 K. The two states' parabolas cross 0.18 eV up, which is the classical barrier to capture without light. Any error in HSE06's gap passes into these energies. Stiff modes rule the phonons' mean energy, so the Huang–Rhys factor is a lower bound. The electron is taken from its band's edge, though by this method it first traps itself in this crystal, by 0.49 eV, which would lower the zero-phonon line by as much. In our tests in GaN, this method's emission peaks were 0.15 to 0.9 eV too low.", "By this method a hole also traps itself in the perfect crystal, by 0.43 eV, so no more than the rest of its depth binds it to the defect.", "With the Fermi level less than 1.28 eV below the conduction-band bottom its energy is below zero, so it would form until it had pushed the Fermi level back.", "Only the nearest neighbours are listed, so longer bonds may be left out. HSE06 often makes so wide a gap too narrow, by a few tenths of an eV or, in the widest, by over 2 eV, so levels may lie further from one edge or both than is given, and one just inside the true gap may be missed. The edges' error also passes into the formation energies of charged states, and of those with a shallow or localised carrier."]}, "run_times": {"this_property": ["Our DFT code, r²SCAN single point, 2 runs (12 atoms): 9 s (50 k-points) and 17 s (5×5×5 k-mesh) on 4 vCPUs (Intel Xeon).", "Our DFT code, r²SCAN single point with band energies, 3 runs (12 atoms): from 5 s (50 k-points, bands at 4 k-points) to 10 s (50 k-points, bands at 49 k-points) on 4 vCPUs, summing to 23 s.", "Our DFT code, HSE06 single point with band energies (12 atoms, 50 k-points, bands at 1 k-point): 35 s on 16 vCPUs (AMD EPYC).", "Our DFT code, r²SCAN DFPT Γ-point phonons, permittivity and Born charges with their ground state (12 atoms, 4×4×4 k-mesh, further k-points of its own for the field's response): 29 s on 16 vCPUs (AMD EPYC).", "pydefect, finite-size charge corrections, 12 runs: 2 to 3 s each on 4 vCPUs, summing to 29 s.", "Its runs, timed or not, include those on the perfect crystal, and any on an element, but not those behind its hull of competing phases."]}}